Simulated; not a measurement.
{"formula": "LaFe4Ge6", "space_group": "I-42m", "property": "magnetic ground state among collinear orders", "method": {"name": "r²SCAN", "program": "dft", "known_error": "On metals of V to Ni other than oxides and halides in our tests, it told rightly whether a magnet has a net moment or is an antiferromagnet in 82 of 96, made strong magnets' net moments 14% too large on average, and gave moments to 13 of 22 that have no magnetic order. Its competing phases and elements may have used any of our builds. Put on one zero, their energies agreed within 0.13 meV per atom in nine of ten, but about one magnetic run in fifty ended in another state."}, "notes": ["The moments are spins alone, and a site's is that within a sphere whose radius is about 0.4 of its atom's shortest bond.", "A label such as Ge2 counts that element's sites, in the structure's order.", "r²SCAN puts the magnetic metals Cr, Fe and Co too low in energy beside many of their compounds, so one that has been made can seem unstable, most of all where that element is among its competing phases.", "Plain r²SCAN's moments in the antiferromagnetic metals that we tested were about right where the measured ones are large, but 1 to 2 μB too high where those are about 2 μB or less. Plain r²SCAN also gives moments, small or large, to many metals that have no magnetic order."], "caution": "Some of these results are doubtful; see the notes after them.", "structure": {"cell": {"a": 6.37, "c": 8.716}, "sites": [["La", "2a", 0, 0, 0], ["Fe", "8i", 0.1554, 0.1554, 0.4108], ["Ge", "4c", 0, 0.5, 0], ["Ge", "8i", 0.1898, 0.1898, 0.6982]], "relaxed_in": "r²SCAN", "starting_structure": "a guess, made by putting other elements into a known structure and scaling its cell"}, "values": {"magnetic_order": "antiferromagnetic", "kind_of_order_is_decided_in_this_method": true, "net_moment_μB_per_formula_unit": 0.0, "site_moments_μB": {"La": [0.04, -0.04], "Fe": [1.63, -1.63, 1.58, -1.58], "Ge2": [0.09, -0.09, 0.04, -0.04]}, "list_of_orders": [{"order": "the ground state's order (spins opposed in none of the Fe–Fe pairs at 2.50 Å, half at 4.37 Å, all at 4.58 Å and half at 4.62 Å)", "energy_meV_per_magnetic_atom": -77}, {"order": "spins opposed in half of the Fe–Fe pairs at 2.50 Å, half at 4.37 Å, half at 4.58 Å and all at 4.62 Å", "energy_meV_per_magnetic_atom": -51}, {"order": "spins opposed in half of the Fe–Fe pairs at 2.50 Å, half at 4.37 Å, half at 4.58 Å and half at 4.62 Å", "energy_meV_per_magnetic_atom": -42}, {"order": "spins opposed in half of the Fe–Fe pairs at 2.50 Å, half at 4.37 Å, half at 4.58 Å and none at 4.62 Å", "energy_meV_per_magnetic_atom": -32}, {"order": "spins opposed in all of the Fe–Fe pairs at 2.50 Å, half at 4.37 Å, none at 4.58 Å and half at 4.62 Å (1.1 to 1.4 μB on Fe)", "energy_meV_per_magnetic_atom": -19.2}, {"order": "parallel spins (0.4 μB on Fe)", "energy_meV_per_magnetic_atom": 0}]}, "ground_state": {"method": "r²SCAN", "program": "dft", "energy_above_hull_meV_per_atom": 120}, "notes_on_the_results": {"notes": ["By their coarse meshes of k-points, the list's energies can be several meV off.", "Spins are parallel out to 2.80 Å, and opposed in half of the Fe–Fe pairs at 4.41 Å and in all at 4.66 Å. The spins form (110) layers 1.4 to 1.7 Å apart, three up and three down.", "This is the lowest state found from 17 collinear starts. The list's distances and energies, per Fe, are from rougher runs with fewer k-points, on the structure relaxed from parallel spins. With the two compared states relaxed and with the full k-points, this state lies 92 meV per Fe below parallel spins. The list leaves out further states, from −26 up.", "In its magnetic order, a distortion shifts atoms by up to 0.03 Å, which is averaged out in the structure that is given."]}}